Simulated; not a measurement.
{"material": "ZrNCl on PbI₂", "family": "stacked monolayers of unlike semiconductors", "design": {"first": "PbI2", "second": "ZrNCl"}, "what": "The band offsets of one monolayer on another. The barrier for an electron is the second sheet's conduction edge less the first's, and for a hole the first's valence edge less the second's. Where a sheet's two faces are of different elements, the one named last faces the other sheet. A polar sheet's free structure may be given either way up. No sheet's stability was tested. Structures are Cartesian, in Å.", "method": "The programs are VASP 6.6.1 (our patched build r9) and our DFT code, both without spin polarisation. Each free sheet is relaxed in r²SCAN+rVV10 in VASP, within its structure type, after a rough relaxation in PBEsol. Its band edges against the vacuum are from HSE06 in VASP, plus a shift by spin–orbit coupling. Its r²SCAN edges, which are given for comparison, are also VASP's, without the coupling. For PbI₂, the spin–orbit shift is the difference between HSE06's bands with and without the coupling, in our DFT code. That sheet's bands are then interpolated onto a finer k-mesh, with the help of r²SCAN's bands with the coupling, also from our DFT code. For ZrNCl, the spin–orbit shift is from r²SCAN in VASP. A slightly strained common cell gives the spacing, the binding and the dipole that joining makes, which is added to the offsets. The stack is relaxed in r²SCAN+rVV10 in VASP, with no dipole correction. Its binding and dipole are from single points in r²SCAN+rVV10 in our DFT code, with a dipole correction and without spin–orbit coupling. The common cell stands for a twisted or incommensurate stack, on which the spacing and binding depend. The sheets' mixing of states and screening of each other are left out, as are excitons, and an alloy is one ordered cell. The check against measurements used only VASP, with spin–orbit shifts from r²SCAN, so the steps in our DFT code are untested against measurement.", "check_against_measurements": {"summary": "No barrier for electrons was scored against a measurement in this family. Five between dichalcogenides of Mo, W or Pt were missed by 0.07 eV on average (Baranowski 2017, Li 2021, Catanzaro 2023, Zhao 2024, Zhang 2025). The one that was found for another sheet, from MoS₂ into BN, is converted from two measurements for holes that disagree (Xing 2020, Huberich 2026), and the calculation is 1.3 eV under their mean. The barrier for holes failed its check, mostly through doubtful measurements that it missed by up to 2.8 eV, as from WSe₂ into SnS₂ (Zribi 2019). It was 0.4 to 0.5 eV too small into BN from three dichalcogenides (Ulstrup 2019, Sushko 2020, Magorrian 2022), and 0.4 too large from MoSe₂ into PbI₂ (Xiao 2020). From WS₂ into GaS it is 0.97 eV, against 0.58 for stoichiometric GaS and 0.92 for a sulphur-poor film (Lu 2021). The least change below is a guess from those misses. No binding energy was checked.", "properties": {"barrier for electrons": {"bar": "unchecked", "least_change_taken_as_resolved": "0.6 eV"}}, "failed": {"barrier for holes": "an error in a change of 1.12 eV, against a bar of 0.35 and 1.07 for predicting no change, mostly through three doubtful measurements among nine"}}, "caution": "Some of these results are doubtful; see the notes after them.", "first": {"name": "PbI2", "formula": "PbI2", "structure_type": "octahedra, like CdI₂", "edges_against_the_facing_vacuum_eV": {"r2SCAN": {"valence": -6.648, "conduction": -3.652}, "HSE06": {"valence": -6.923, "conduction": -3.611}, "HSE06_with_spin_orbit_shift": {"valence": -6.747, "conduction": -4.297}}, "edges_in_this_cell's_zone": ["0.29 Å⁻¹ from Γ", "Γ"], "gap_eV": 2.45, "least_direct_gap_eV": 2.702, "vacuum_rise_from_far_to_facing_side_eV": 0.0, "before_relaxing": {"symbols": ["I", "Pb", "I"], "cell": [[4.4902, 0.0, 0.0], [-2.2451, 3.888627, 0.0], [0.0, 0.0, 17.543427]], "positions": [[0.0, 2.592418, 7.0], [0.0, 0.0, 8.771713], [2.2451, 1.296209, 10.543427]]}, "relaxed": {"symbols": ["I", "Pb", "I"], "cell": [[4.564774, 0.0, 0.0], [-2.282387, 3.95321, 0.0], [0.0, 0.0, 17.767776]], "positions": [[-0.0, 2.635473, 7.0], [-0.0, 0.0, 8.883888], [2.282387, 1.317737, 10.767776]]}}, "second": {"name": "ZrNCl", "formula": "ZrNCl", "structure_type": "like β-ZrNCl", "edges_against_the_facing_vacuum_eV": {"r2SCAN": {"valence": -6.923, "conduction": -4.716}, "HSE06": {"valence": -7.365, "conduction": -4.481}, "HSE06_with_spin_orbit_shift": {"valence": -7.365, "conduction": -4.483}}, "edges_in_this_cell's_zone": ["Γ", "K"], "gap_eV": 2.881, "least_direct_gap_eV": 3.187, "vacuum_rise_from_far_to_facing_side_eV": -0.0, "before_relaxing": {"symbols": ["Cl", "Zr", "N", "N", "Zr", "Cl"], "cell": [[3.62, 0.0, 0.0], [-1.81, 3.135012, 0.0], [0.0, 0.0, 20.143708]], "positions": [[1.81, 1.045004, 7.0], [0.0, 0.0, 8.771854], [-0.0, 2.090008, 9.221854], [0.0, 0.0, 10.921854], [-0.0, 2.090008, 11.371854], [1.81, 1.045004, 13.143708]]}, "relaxed": {"symbols": ["Cl", "Zr", "N", "N", "Zr", "Cl"], "cell": [[3.605669, 0.0, 0.0], [-1.802835, 3.122601, 0.0], [0.0, 0.0, 20.232315]], "positions": [[1.802835, 1.040867, 7.0], [0.0, -0.0, 8.803427], [0.0, 2.081734, 9.259078], [0.0, -0.0, 10.973237], [0.0, 2.081734, 11.428889], [1.802835, 1.040867, 13.232315]]}}, "alignment": "type II, with electrons in ZrNCl and holes in PbI₂, 2.24 eV apart", "barriers_from_first_into_second_eV": {"electron": -0.215, "hole": 0.646}, "stack": {"principal_strains": [[0.0227, 0.0227], [-0.0213, -0.0213]], "spacing_A": 3.529, "rigid_binding_meV_per_A2": 9.62, "rise_of_second_sheet_by_the_dipole_eV": -0.028, "before_relaxing": {"symbols": ["I", "Pb", "I", "I", "Pb", "I", "I", "Pb", "I", "I", "Pb", "I", "Cl", "Zr", "N", "N", "Zr", "Cl", "Cl", "Zr", "N", "N", "Zr", "Cl", "Cl", "Zr", "N", "N", "Zr", "Cl", "Cl", "Zr", "N", "N", "Zr", "Cl", "Cl", "Zr", "N", "N", "Zr", "Cl", "Cl", "Zr", "N", "N", "Zr", "Cl", "Cl", "Zr", "N", "N", "Zr", "Cl"], "cell": [[9.336878, 0.0, 0.0], [-4.668439, 8.085974, 0.0], [0.0, 0.0, 27.474091]], "positions": [[-0.0, 2.695324, 7.0], [0.0, 0.0, 8.883888], [2.334219, 1.347663, 10.767776], [-2.33422, 6.738311, 7.0], [-2.33422, 4.042987, 8.883888], [-0.0, 5.39065, 10.767776], [4.668439, 2.695324, 7.0], [4.668439, 0.0, 8.883888], [7.002658, 1.347663, 10.767776], [2.334219, 6.738311, 7.0], [2.334219, 4.042987, 8.883888], [4.668439, 5.39065, 10.767776], [3.644598, 4.40551, 20.474091], [5.645359, 4.790556, 18.670664], [4.978439, 2.865325, 18.215013], [5.645359, 4.790556, 16.500854], [4.978439, 2.865325, 16.045202], [3.644598, 4.40551, 14.241776], [4.311518, 0.940093, 20.474091], [6.312279, 1.325139, 18.670664], [0.976919, 7.485881, 18.215013], [6.312279, 1.325139, 16.500854], [0.976919, 7.485881, 16.045202], [4.311518, 0.940093, 14.241776], [0.309999, 5.560649, 20.474091], [2.310759, 5.945696, 18.670664], [1.643839, 4.020464, 18.215013], [2.310759, 5.945696, 16.500854], [1.643839, 4.020464, 16.045202], [0.309999, 5.560649, 14.241776], [0.976919, 2.095232, 20.474091], [2.977679, 2.480278, 18.670664], [2.310759, 0.555046, 18.215013], [2.977679, 2.480278, 16.500854], [2.310759, 0.555046, 16.045202], [0.976919, 2.095232, 14.241776], [-3.0246, 6.715788, 20.474091], [-1.02384, 7.100835, 18.670664], [-1.69076, 5.175603, 18.215013], [-1.02384, 7.100835, 16.500854], [-1.69076, 5.175603, 16.045202], [-3.0246, 6.715788, 14.241776], [6.979198, 3.250371, 20.474091], [-0.35692, 3.635417, 18.670664], [8.313038, 1.710186, 18.215013], [-0.35692, 3.635417, 16.500854], [8.313038, 1.710186, 16.045202], [6.979198, 3.250371, 14.241776], [2.977678, 7.870928, 20.474091], [0.31, 0.17, 18.670664], [4.311518, 6.330742, 18.215013], [0.31, 0.17, 16.500854], [4.311518, 6.330742, 16.045202], [2.977678, 7.870928, 14.241776]]}, "relaxed": {"symbols": ["I", "Pb", "I", "I", "Pb", "I", "I", "Pb", "I", "I", "Pb", "I", "Cl", "Zr", "N", "N", "Zr", "Cl", "Cl", "Zr", "N", "N", "Zr", "Cl", "Cl", "Zr", "N", "N", "Zr", "Cl", "Cl", "Zr", "N", "N", "Zr", "Cl", "Cl", "Zr", "N", "N", "Zr", "Cl", "Cl", "Zr", "N", "N", "Zr", "Cl", "Cl", "Zr", "N", "N", "Zr", "Cl"], "cell": [[9.336878, 0.0, 0.0], [-4.668439, 8.085974, 0.0], [0.0, 0.0, 27.552285]], "positions": [[0.00031, 2.695512, 7.002004], [-0.000271, -0.000634, 8.838565], [2.338647, 1.343453, 10.674764], [-2.335814, 6.739556, 7.00173], [7.000122, 4.041375, 8.834763], [-0.00822, 5.385989, 10.642165], [4.665939, 2.694457, 7.0], [4.666746, 0.003608, 8.834989], [6.999392, 1.34988, 10.676843], [2.335302, 6.737327, 7.002406], [2.335882, 4.04124, 8.834205], [4.672854, 5.397112, 10.672409], [3.644958, 4.404809, 20.550687], [5.645433, 4.789722, 18.72021], [4.979752, 2.865286, 18.236246], [5.644559, 4.791134, 16.504818], [4.980541, 2.865381, 16.020854], [3.636648, 4.398447, 14.197705], [4.31173, 0.940544, 20.550395], [6.313194, 1.325503, 18.719845], [0.976414, 7.48673, 18.237309], [6.313363, 1.325675, 16.504135], [0.97689, 7.485634, 16.026444], [4.316048, 0.937898, 14.186891], [0.309912, 5.560605, 20.550302], [2.312589, 5.946751, 18.720923], [1.644236, 4.019777, 18.238717], [2.313154, 5.946297, 16.510343], [1.644496, 4.020307, 16.029197], [0.315024, 5.562536, 14.220233], [0.977108, 2.094289, 20.552285], [2.978851, 2.479912, 18.72], [2.311404, 0.555653, 18.236855], [2.979557, 2.47839, 16.505418], [2.311054, 0.555449, 16.020643], [0.96783, 2.099547, 14.194506], [-3.025105, 6.71694, 20.551606], [-1.024369, 7.101153, 18.720791], [-1.691133, 5.175253, 18.238356], [-1.025919, 7.102428, 16.506737], [-1.691372, 5.175979, 16.025681], [-3.021832, 6.719337, 14.185799], [6.977231, 3.250488, 20.552283], [-0.35712, 3.634517, 18.722482], [8.313316, 1.709475, 18.237616], [-0.358714, 3.634322, 16.509394], [8.314034, 1.710346, 16.022632], [6.977203, 3.257481, 14.188167], [2.977178, 7.87142, 20.55036], [0.312445, 0.170816, 18.721423], [4.313503, 6.331523, 18.238229], [0.31122, 0.170262, 16.505239], [4.312037, 6.331055, 16.023395], [2.979592, 7.861403, 14.192356]]}}, "notes_on_the_results": {"warnings": ["One barrier is too near zero for this method to settle the type of alignment."]}, "run_times": ["HSE06 bands of a free sheet in our DFT code, on 12×12 k-points (3 atoms): 80 s on 16 vCPUs (Intel Xeon).", "HSE06 bands of a free sheet with spin–orbit coupling in our DFT code, on 12×12 k-points (3 atoms): 552 s on 16 vCPUs (Intel Xeon).", "r²SCAN bands of a free sheet with spin–orbit coupling in our DFT code, on 24×24 k-points (3 atoms): 36 s on 16 vCPUs (Intel Xeon).", "single point in r²SCAN+rVV10, in our DFT code, 3 runs (12 to 54 atoms): 17 to 77 s each on 8 vCPUs (AMD EPYC, Intel Xeon)."]}